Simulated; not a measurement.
{"formula": "Sr2RhAuC", "space_group": "P4/mmm", "property": "plasma frequency and Fermi velocity", "method": {"name": "r²SCAN", "program": "The DFT code and BoltzTraP2 26.3.1", "known_error": "In our tests on 28 metals, its plasma frequencies missed the measured ones by 13% in the median and were mostly too high, most of all in the magnets Fe and FeSn, at 1.7 and 2.6 times the measured."}, "notes": ["BoltzTraP2 interpolated the bands from 432 irreducible k-points. The sums over the Fermi surface are at 300 K, without spin–orbit coupling. The plasma frequency is Drude's, unscreened. All electrons are taken to have one mean free path λ, which isn't calculated. Correlations that make electrons heavier are left out."], "values": {"plasma_frequency_eV": 4.37, "rms_fermi_velocity_1e5_m_per_s": 7.4, "resistivity_times_mean_free_path_1e-16_ohm_m2": 19.6, "lowest_plasma_frequency_eV": 2.25, "highest_plasma_frequency_eV": 6.86, "resistivity_times_mean_free_path_along_best_axis_1e-16_ohm_m2": 8.11, "resistivity_times_mean_free_path_along_worst_axis_1e-16_ohm_m2": 66.5}, "structure": {"cell": {"a": 5.477, "c": 3.84}, "sites": [["Sr", "2e", 0, 0.5, 0.5], ["Rh", "1a", 0, 0, 0], ["Au", "1c", 0.5, 0.5, 0], ["C", "1b", 0, 0, 0.5]], "relaxed_in": "r²SCAN", "starting_structure": "a calculated one from the Alexandria database"}, "ground_state": {"method": "r²SCAN", "program": "dft", "energy_above_hull_meV_per_atom": 96, "magnetic_order": "none"}, "notes_on_the_results": {"notes": ["The plasma frequency is 2.25 eV in the ab plane and 6.86 along c, with a root mean square of 4.37. On their own k-mesh, these sums have 0.31 states per eV and atom at the Fermi level.", "The resistivity times λ is 66.5 × 10⁻¹⁶ Ω m² in the ab plane and 8.11 along c, with a harmonic mean of 19.6."]}, "run_times": {"this_property": ["r²SCAN single point with band energies, 4 runs (5 atoms, 350 k-points): from 9 s (bands at 180 k-points) to 21 s (bands at 320 k-points) on 4 vCPUs (AMD EPYC), summing to 59 s.", "r²SCAN single point with band energies (5 atoms, 350 k-points, bands at 432 k-points): 7 s on 16 vCPUs (AMD EPYC).", "BoltzTraP2, band interpolation and Boltzmann transport, 3 runs (5 atoms, 5 bands): from 5 s (75 irreducible k-points) to 5 s (432 irreducible k-points) on 4 vCPUs (Intel Xeon), summing to 15 s.", "Together these used 6.8 vCPU-minutes."]}}